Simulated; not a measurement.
{"formula": "NaPmS2", "space_group": "R-3m", "property": "effective masses", "method": {"name": "r²SCAN without spin–orbit coupling or phonons, as the bare bands' conductivity masses, averaged over each edge's carriers at 300 K", "program": "Our DFT code and BoltzTraP2 26.3.1", "known_error": "We have no test with 4f electrons in the core, and in our tests against HSE06 with spin–orbit coupling, r²SCAN's mean masses were 8% off for the electrons of 12 semiconductors and 13% off for the holes of nine, which were mostly too light."}, "notes": ["A carrier's mass is the harmonic mean over directions.", "The distance to the next band is the least at one k-point, among the states within 0.1 eV of the edge.", "Real 4f levels, which are left out, can lie within the gap, and then take the place of a band edge.", "Coordinates of k are in the reciprocal axes of the conventional cell.", "The remaining notes are on the crystal's structure and ground state.", "Pm is calculated as trivalent, with its 4f electrons held in the core, so their moment and levels are left out. Its PAW file is pslibrary's, regenerated with an added f projector that was set by agreement with VASP.", "The gap in r²SCAN is usually too narrow, but the 4f levels that are left out, above all Pr's and Tb's, can really lie inside a wide gap, and make the real one narrower still."], "caution": "The crystal's structure or ground state is in some doubt; see the notes after the results.", "values": {"electron_mass_mₑ": 0.55, "electron_masses_by_direction_mₑ": {"in the ab plane": 0.5, "along c": 0.68}, "electron_density_of_states_mass_mₑ": 1.3, "effective_density_of_conduction_states_at_300_K_per_cm3": 3.9e+19, "conduction_bottom_at": "zone-boundary point k = (0, 0.5, 1)", "distance_to_the_next_conduction_band_eV": 2.58, "hole_mass_mₑ": 1.4, "hole_masses_by_direction_mₑ": {"in the ab plane": 1.9, "along c": 0.96}, "hole_density_of_states_mass_mₑ": 4.6, "effective_density_of_valence_states_at_300_K_per_cm3": 2.5e+20, "valence_top_at": "near k = (0.06, 0.06, 0)", "distance_to_the_next_valence_band_eV": 0.0}, "structure": {"cell": {"a": 4.092, "c": 19.912}, "sites": [["Na", "3a", 0, 0, 0], ["Pm", "3b", 0, 0, 0.5], ["S", "6c", 0, 0, 0.2447]], "relaxed_in": "r²SCAN", "starting_structure": "a calculated one from the Alexandria database"}, "ground_state": {"method": "r²SCAN", "program": "our DFT code", "energy_above_hull_meV_per_atom": 0, "magnetic_order_without_4f_moments": "none"}, "notes_on_the_results": {"notes": ["The valence band comes within 0.02 eV of its top at Γ too.", "The remaining notes are on the crystal's structure and ground state.", "Learned potentials relaxed some other structures of this formula and put them higher, and DFT didn't calculate them, so one may still be lower."]}, "run_times": {"this_property": ["Our DFT code, r²SCAN single point with band energies, 7 runs (4 atoms, 108 k-points): from 6 s (bands at 1 k-point) to 13 s (bands at 320 k-points) on 4 vCPUs (Intel Xeon), summing to 69 s.", "BoltzTraP2, band interpolation and Boltzmann transport (4 atoms, 4 bands, 797 irreducible k-points): 36 s on 4 vCPUs (Intel Xeon).", "Together these used 7.0 vCPU-minutes."]}}